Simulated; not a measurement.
{"formula": "BiSbTe3", "space_group": "P2/m", "property": "point defect", "of": {"defect": "Te vacancy", "site": ["Te", "2n", 0.2762, 0.5, 0.3593]}, "method": {"name": "DD-RSH-CAM supercell at one k-point, with the atoms relaxed from where r²SCAN+rVV10 left them after a search in PBEsol, and corrected for its size, with r²SCAN+rVV10's changes of energy in a larger supercell of 100 atoms", "program": "VASP 6.6.1, with our DFT code for the band gap and the permittivities, and pydefect 0.10.1 for the correction", "known_error": "Seven anion vacancies' levels were 0.2 eV from measured ones on average; those tests had no larger supercell and no relaxation in the hybrid."}, "notes": ["Those differ slightly, which adds to the error of any difference between the runs, and can by itself fail a check.", "An element's sites are numbered in the order in which the structure lists them.", "The remaining notes are on the crystal's structure and ground state.", "The ground state's two gaps alone don't show whether spin–orbit coupling has inverted the bands.", "Without spin–orbit coupling, the gap in r²SCAN+rVV10 of a compound of Pb, Bi or Po can be far wider than the real one, as it is in PbTe and Bi₂Te₃.", "With spin–orbit coupling a gap in r²SCAN+rVV10 is usually too narrow, unless the bands are inverted, so it needn't be nearer the real one than the gap without."], "caution": "Some of these results are doubtful; see the notes after them.", "structure": {"cell": {"a": 7.521, "b": 4.338, "c": 10.715, "beta": 103.49}, "sites": [["Bi", "2m", 0.3964, 0, 0.1946], ["Sb", "2n", 0.1015, 0.5, 0.8087], ["Te", "1a", 0, 0, 0], ["Te", "1e", 0.5, 0.5, 0], ["Te", "2m", 0.207, 0, 0.6467], ["Te", "2n", 0.2762, 0.5, 0.3593]], "relaxed_in": "r²SCAN+rVV10", "starting_structure": "an ordered model of a disordered alloy, made by putting other elements into a structure from the Materials Project or the Crystallography Open Database and relaxing it with the learned potential PET-OMat"}, "values": {"host_band_gap_eV": 0.49, "stable_charges": null, "transition_levels": [{"charges": "+2/0", "above_valence_band_eV": null, "below_conduction_band_eV": null}]}, "ground_state": {"method": "r²SCAN+rVV10", "program": "our DFT code", "energy_above_hull_meV_per_atom": 0, "magnetic_order": "none"}, "notes_on_the_results": {"notes": ["Charges from +2 to 0 were calculated, in a supercell of 50 atoms whose images lie 11.5 Å apart. There, at one mean-value k-point, away from Γ, VASP relaxed 21 defect structures with PBEsol, and then, with r²SCAN+rVV10, the best at each charge that the defect held. A relaxation stops, often at its first step in the second functional, once it is predicted to gain under 4 meV more in the first or 8 meV in the second, and that gain is counted. One that runs out of steps may have up to 50 meV left. The size correction (after Kumagai and Oba) uses a static permittivity of 23 to 154 by axis, from our DFT code's perturbation theory with r²SCAN. That functional gives this crystal a direct gap of only 0.49 eV, so the permittivity is a rough one, from a coarse k-mesh that avoids the points of high symmetry. Each of three sites of Te had its own search through the charges. The numbers here are for the site Te4, on which the defect costs least in r²SCAN+rVV10, to within 0.1 eV, in mid-gap. Of the four sites that Te has, only three were calculated.", "VASP then relaxed the perfect cell and two of the defect's structures in DD-RSH-CAM, on the same lattice but without dispersion forces. The perfect cell's atoms moved by up to 0.06 Å, which gained 0.08 eV, and the defect's structures were given the same moves beforehand. The valence-band top is the perfect cell's highest level, moved by r²SCAN's step from its k-point to the true top. The gap of 0.49 eV is DD-RSH-CAM's by our DFT code on r²SCAN's structure, plus the 0.01 eV by which relaxing widened it at the cell's k-point. These values leave out spin–orbit coupling, which narrows the ground state's gap by 0.37 eV. DD-RSH-CAM's share of exact exchange falls from 100% at short range to 3% at long range, which is the inverse of the crystal's electronic permittivity, and is half way between at 0.4 Å.", "With r²SCAN+rVV10, VASP also relaxed the states that are stable or nearly so in a larger supercell, of 100 atoms whose images lie 15.1 Å apart, and corrected them likewise. That changed their energies by +0.20 eV at +2 and −0.02 eV at 0. DD-RSH-CAM wasn't run in that cell, and its energies at those charges are given the same changes.", "As the Fermi level rises through the gap, the defect's charge seems to go from +2 to 0. (+2/0) isn't settled: at a charge of +1, not every starting structure settled in the search for a distortion that traps its electron. Whatever that state's energy, the charges +2 and 0 cross 0.24 eV above the valence-band top and 0.26 eV below the conduction-band bottom. The charge of 0 may not be stable at all, since the state at a charge of +1 may lie lower. No negative state was found to be stable in the gap.", "Counting from the valence-band top, the study from r²SCAN+rVV10's energies, in HSE06's gap of 0.6 eV, has (+2/0) unsettled at 0.22 eV.", "At a charge of +2, its nearest Sb (at first 2.95 Å away) moves about 0.3 Å outwards, and its 2 nearest Bi (at first 3.06 Å away) move about 0.25 Å outwards. At a charge of 0, its nearest Sb (at first 2.95 Å away) moves about 0.4 Å inwards, and its 2 nearest Bi (at first 3.06 Å away) move by up to 0.2 Å outwards and 0.3 Å inwards.", "The defect's own relaxation in DD-RSH-CAM gained 0.03 eV at +2 and 0.12 eV at 0.", "No run was made at a negative charge, since the search stops where PBEsol shows no level of the defect's own for more electrons, so such a state isn't ruled out. Not every starting structure settled in the search for a distortion that traps an electron at a charge of +2, so a lower state at a charge of +1 may have been missed.", "The levels on the other sites are only for information, and are from r²SCAN+rVV10's energies in the first supercell, counted from HSE06's valence-band top. On Te1 it costs 0.03 eV less in mid-gap, and has (+2/0) at 0.42 eV. On Te2 it costs 0.13 eV more in mid-gap, and has (+2/0) at 0.45 eV.", "The study in r²SCAN has these doubts, which the hybrid hasn't tested. A separate search, for the crystal's doping limits, found this defect lower in the first supercell, with a formation energy at the valence-band top of 2.57 eV at a charge of −2, though perhaps on another site. So a stable charge or a level may be missing or wrong here."]}, "run_times": {"this_property": ["Our DFT code, r²SCAN DFPT permittivity and Born charges with their ground state (10 atoms, 120 k-points, further k-points of its own for the field's response): 3.1 min on 16 vCPUs (AMD EPYC).", "Our DFT code, RPA@r²SCAN dielectric matrix at one q-point with its ground state (10 atoms, 2 k-points, 1,418 empty bands, 150 eV screening cutoff): 35 s on 16 vCPUs (AMD EPYC).", "Our DFT code, DD-RSH-CAM single point (10 atoms, 50 k-points): 3.5 min on 16 vCPUs (AMD EPYC).", "Our DFT code, DD-RSH-CAM's screened stand-in single point with band energies (10 atoms, 50 k-points, bands at 8 k-points): 4.7 min on 16 vCPUs (AMD EPYC).", "Our DFT code, r²SCAN single point, 2 runs (10 atoms): 9 s (30 k-points) and 19 s (120 k-points) on 4 vCPUs (AMD EPYC).", "Our DFT code, r²SCAN single point with band energies (10 atoms, 72 k-points, bands at 124 k-points): 15 s on 16 vCPUs (AMD EPYC).", "Our DFT code, r²SCAN single point with band energies, 3 runs (10 atoms): from 14 s (70 k-points, bands at 4 k-points) to 20 s (72 k-points, bands at 33 k-points) on 4 vCPUs (AMD EPYC), summing to 49 s.", "Our DFT code, HSE06 single point with band energies (10 atoms, 50 k-points, bands at 7 k-points): 4.8 min on 16 vCPUs (AMD EPYC).", "Our DFT code, r²SCAN DFPT permittivity and Born charges with their ground state (10 atoms, 30 k-points): 2.0 min on 16 vCPUs (AMD EPYC).", "Our DFT code, r²SCAN DFPT Γ-point phonons with their ground state (10 atoms, 30 k-points): 6.3 min on 16 vCPUs (AMD EPYC).", "pydefect, finite-size charge corrections, 17 runs: 2 to 3 s each on 4 vCPUs, summing to 35 s.", "Its runs, timed or not, include those on the perfect crystal, and the semilocal search for the defect's structures."]}}